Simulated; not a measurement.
{"formula": "Sc4CoIr", "space_group": "C2/c", "property": "a calculation that gave no result", "of": {"calculation": "a Mössbauer calculation", "settings": {"element": "Ir"}}, "method": {"name": "a Mössbauer calculation, for the crystal as relaxed in r²SCAN", "program": "dft"}, "notes": ["The remaining notes are on the crystal's structure and ground state.", "r²SCAN puts the magnetic metals Cr, Fe and Co too low in energy beside many of their compounds, so one that has been made can seem unstable, most of all where that element is among its competing phases.", "r²SCAN can give a metal moments that are too large, or that the real one lacks, and can choose the wrong order."], "structure": {"cell": {"a": 8.19, "b": 12.023, "c": 5.627, "beta": 121.64}, "sites": [["Sc", "8f", 0.126, 0.1755, 0.0938], ["Sc", "8f", 0.1994, 0.4381, 0.2784], ["Co", "4e", 0, 0.0018, 0.25], ["Ir", "4e", 0, 0.6391, 0.25]], "relaxed_in": "r²SCAN", "starting_structure": "a calculated one from the Alexandria database"}, "ground_state": {"method": "r²SCAN", "program": "dft", "energy_above_hull_meV_per_atom": 79, "magnetic_order": "antiferromagnetic"}, "notes_on_the_results": {"notes": ["The electrons settled in another state when they were calculated again."]}, "run_times": {"this_calculation": ["r²SCAN single point with electric field gradients (24 atoms, 432 k-points, spin-polarised, 800 eV cutoff): 12 min on 32 vCPUs (AMD EPYC).", "r²SCAN single point with electric field gradients, 2 runs (24 atoms, 180 k-points, spin-polarised, 800 eV cutoff): 12 to 22 min each on 16 vCPUs (AMD EPYC).", "Together these used 15 vCPU-hours."]}}